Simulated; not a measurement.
{"series": "Responses to fields and strains: HfO2 with n La on cation sites, n Sc on cation sites and n anion vacancies, in a cell of 32 formula units, stress-free", "what_changes": "the number n", "about": "These values are gathered from the members' own records, and the series may have further members that aren't given here. A pair of members is compared in the methods that have both. The methods disagree on it if two put it in opposite orders, each by more than any stated margin, and it's otherwise too close to tell if one is within that margin. Signs are counted likewise. A percentage is null where the mean size is within the margin. Agreement between methods doesn't show that they're right.", "quantities": [{"quantity": "the polar phase's mean static permittivity", "methods_and_checks": ["DFT, for one domain at 0 K, from structures that the learned potential PET-MAD proposed. Each functional has its own relaxations. Against measurements, the static permittivity of stress-free cells in r²SCAN+rVV10 had errors of −31 to +145% (8 values) in HfO2 and its alloys and −11 to +27% (6 values) in ZrO2 and its alloys."], "members": [{"member": "n = 0 (Hf32O64)", "r²SCAN+rVV10": 20.9, "r²SCAN": 21.6, "PBEsol": 22.3, "LDA": 21.1, "HSE06": 20.8}, {"member": "n = 1 (Hf30LaScO63)", "r²SCAN+rVV10": 21.4, "r²SCAN": 22.1, "PBEsol": 22.8, "LDA": 21.6, "HSE06": 21.4}, {"member": "n = 2 (Hf28La2Sc2O62)", "r²SCAN+rVV10": 21.9, "r²SCAN": 22.7, "PBEsol": 23.4, "LDA": 22.1, "HSE06": 22.0}], "agreement": {"margin": 0.2, "all methods": {"on_each_member's_sign": {"agree": 3, "disagree": 0}, "on_each_pair's_order": {"agree": 3, "disagree": 0}}, "r²SCAN against r²SCAN+rVV10": {"on_each_member's_sign": {"agree": 3, "disagree": 0}, "on_each_pair's_order": {"agree": 3, "disagree": 0}, "mean_difference": 0.733, "mean_absolute_difference_as_percent_of_the_mean_size": 3.4, "mean_absolute_difference_in_changes_between_members_as_percent_of_their_mean_size": 10.0}, "PBEsol against r²SCAN+rVV10": {"on_each_member's_sign": {"agree": 3, "disagree": 0}, "on_each_pair's_order": {"agree": 3, "disagree": 0}, "mean_difference": 1.43, "mean_absolute_difference_as_percent_of_the_mean_size": 6.7, "mean_absolute_difference_in_changes_between_members_as_percent_of_their_mean_size": 10.0}, "LDA against r²SCAN+rVV10": {"on_each_member's_sign": {"agree": 3, "disagree": 0}, "on_each_pair's_order": {"agree": 3, "disagree": 0}, "mean_difference": 0.2, "mean_absolute_difference_as_percent_of_the_mean_size": 0.9, "mean_absolute_difference_in_changes_between_members_as_percent_of_their_mean_size": 0.0}, "HSE06 against r²SCAN+rVV10": {"on_each_member's_sign": {"agree": 3, "disagree": 0}, "on_each_pair's_order": {"agree": 3, "disagree": 0}, "mean_difference": 0.0, "mean_absolute_difference_as_percent_of_the_mean_size": 0.3, "mean_absolute_difference_in_changes_between_members_as_percent_of_their_mean_size": 20.0}}}, {"quantity": "the polar phase's e33, in C/m²", "methods_and_checks": ["DFT, for one domain at 0 K, from structures that the learned potential PET-MAD proposed. Each functional has its own relaxations. Signs are for an axis along the polarisation, as counted from the fluorite structure. This quantity wasn't checked against measurements in HfO2 or ZrO2."], "members": [{"member": "n = 0 (Hf32O64)", "r²SCAN+rVV10": -1.4, "r²SCAN": -1.27, "PBEsol": -1.34, "LDA": -1.47, "HSE06": -1.3}, {"member": "n = 1 (Hf30LaScO63)", "r²SCAN+rVV10": -1.43, "r²SCAN": -1.31, "PBEsol": -1.36, "LDA": -1.51, "HSE06": -1.32}, {"member": "n = 2 (Hf28La2Sc2O62)", "r²SCAN": -1.4, "PBEsol": -1.41, "LDA": -1.55, "HSE06": -1.43}]}, {"quantity": "the polar phase's d33 with its plane clamped, in pm/V", "methods_and_checks": ["DFT, for one domain at 0 K, from structures that the learned potential PET-MAD proposed. Each functional has its own relaxations. Signs are for an axis along the polarisation, as counted from the fluorite structure. This quantity wasn't checked against measurements in HfO2 or ZrO2."], "members": [{"member": "n = 0 (Hf32O64)", "r²SCAN+rVV10": -3.42, "r²SCAN": -3.1, "PBEsol": -3.42, "LDA": -3.64, "HSE06": -3.11}, {"member": "n = 1 (Hf30LaScO63)", "r²SCAN+rVV10": -3.72, "r²SCAN": -3.37, "PBEsol": -3.68, "LDA": -3.93, "HSE06": -3.36}, {"member": "n = 2 (Hf28La2Sc2O62)", "r²SCAN": -3.82, "PBEsol": -3.99, "LDA": -4.21, "HSE06": -3.88}]}, {"quantity": "the tetragonal phase's mean static permittivity", "methods_and_checks": ["DFT, for one domain at 0 K, from structures that the learned potential PET-MAD proposed. Each functional has its own relaxations. Against measurements, the static permittivity of stress-free cells in r²SCAN+rVV10 had errors of −31 to +145% (8 values) in HfO2 and its alloys and −11 to +27% (6 values) in ZrO2 and its alloys."], "members": [{"member": "n = 0 (Hf32O64)", "r²SCAN+rVV10": 79.6, "r²SCAN": 122.1, "PBEsol": 85.4, "LDA": 56.2, "HSE06": 81.3}, {"member": "n = 1 (Hf30LaScO63)", "note": "In every method the tetragonal cell has distorted with the cell's own period, and only 30 to 34% of the Hf and Zr that could have eight bonds keep them. That can halve its permittivity.", "r²SCAN+rVV10": 29.8, "r²SCAN": 31.0, "PBEsol": 32.4, "LDA": 28.5, "HSE06": 30.3}, {"member": "n = 2 (Hf28La2Sc2O62)", "note": "In every method the tetragonal cell has distorted with the cell's own period, and only 38 to 52% of the Hf and Zr that could have eight bonds keep them. That can halve its permittivity.", "r²SCAN+rVV10": 34.4, "r²SCAN": 36.1, "PBEsol": 33.7, "LDA": 34.2, "HSE06": 31.5}], "agreement": {"margin": 0.6, "all methods": {"on_each_member's_sign": {"agree": 3, "disagree": 0}, "on_each_pair's_order": {"agree": 3, "disagree": 0}}, "r²SCAN against r²SCAN+rVV10": {"on_each_member's_sign": {"agree": 3, "disagree": 0}, "on_each_pair's_order": {"agree": 3, "disagree": 0}, "mean_difference": 15.1, "mean_absolute_difference_as_percent_of_the_mean_size": 31.6, "mean_absolute_difference_in_changes_between_members_as_percent_of_their_mean_size": 82.9}, "PBEsol against r²SCAN+rVV10": {"on_each_member's_sign": {"agree": 3, "disagree": 0}, "on_each_pair's_order": {"agree": 3, "disagree": 0}, "mean_difference": 2.57, "mean_absolute_difference_as_percent_of_the_mean_size": 6.3, "mean_absolute_difference_in_changes_between_members_as_percent_of_their_mean_size": 13.1}, "LDA against r²SCAN+rVV10": {"on_each_member's_sign": {"agree": 3, "disagree": 0}, "on_each_pair's_order": {"agree": 3, "disagree": 0}, "mean_difference": -8.3, "mean_absolute_difference_as_percent_of_the_mean_size": 17.3, "mean_absolute_difference_in_changes_between_members_as_percent_of_their_mean_size": 46.6}, "HSE06 against r²SCAN+rVV10": {"on_each_member's_sign": {"agree": 3, "disagree": 0}, "on_each_pair's_order": {"agree": 3, "disagree": 0}, "mean_difference": -0.233, "mean_absolute_difference_as_percent_of_the_mean_size": 3.5, "mean_absolute_difference_in_changes_between_members_as_percent_of_their_mean_size": 9.2}}}, {"quantity": "the monoclinic phase's mean static permittivity", "methods_and_checks": ["DFT, for one domain at 0 K, from structures that the learned potential PET-MAD proposed. Each functional has its own relaxations. Against measurements, the static permittivity of stress-free cells in r²SCAN+rVV10 had errors of −31 to +145% (8 values) in HfO2 and its alloys and −11 to +27% (6 values) in ZrO2 and its alloys."], "members": [{"member": "n = 0 (Hf32O64)", "r²SCAN+rVV10": 17.3, "r²SCAN": 17.6, "PBEsol": 18.2, "LDA": 17.5, "HSE06": 17.0}, {"member": "n = 1 (Hf30LaScO63)", "r²SCAN+rVV10": 17.7, "r²SCAN": 18.1, "PBEsol": 18.7, "LDA": 17.8, "HSE06": 17.5}, {"member": "n = 2 (Hf28La2Sc2O62)", "r²SCAN+rVV10": 18.5, "r²SCAN": 18.3, "PBEsol": 18.7, "LDA": 18.1, "HSE06": 17.5}], "agreement": {"margin": 0.2, "all methods": {"on_each_member's_sign": {"agree": 3, "disagree": 0}, "on_each_pair's_order": {"agree": 2, "disagree": 0, "too_close_to_tell": 1}}, "r²SCAN against r²SCAN+rVV10": {"on_each_member's_sign": {"agree": 3, "disagree": 0}, "on_each_pair's_order": {"agree": 2, "disagree": 0, "too_close_to_tell": 1}, "mean_difference": 0.167, "mean_absolute_difference_as_percent_of_the_mean_size": 1.7, "mean_absolute_difference_in_changes_between_members_as_percent_of_their_mean_size": 50.0}, "PBEsol against r²SCAN+rVV10": {"on_each_member's_sign": {"agree": 3, "disagree": 0}, "on_each_pair's_order": {"agree": 2, "disagree": 0, "too_close_to_tell": 1}, "mean_difference": 0.7, "mean_absolute_difference_as_percent_of_the_mean_size": 3.9, "mean_absolute_difference_in_changes_between_members_as_percent_of_their_mean_size": 66.7}, "LDA against r²SCAN+rVV10": {"on_each_member's_sign": {"agree": 3, "disagree": 0}, "on_each_pair's_order": {"agree": 3, "disagree": 0}, "mean_difference": -0.0333, "mean_absolute_difference_as_percent_of_the_mean_size": 1.3, "mean_absolute_difference_in_changes_between_members_as_percent_of_their_mean_size": 50.0}, "HSE06 against r²SCAN+rVV10": {"on_each_member's_sign": {"agree": 3, "disagree": 0}, "on_each_pair's_order": {"agree": 2, "disagree": 0, "too_close_to_tell": 1}, "mean_difference": -0.5, "mean_absolute_difference_as_percent_of_the_mean_size": 2.8, "mean_absolute_difference_in_changes_between_members_as_percent_of_their_mean_size": 66.7}}}]}